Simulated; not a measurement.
{"formula": "Li13P4N10Br3", "space_group": "Fm-3m", "property": "band gap under pressure", "method": {"name": "r²SCAN, from cells of slightly less and more volume with the shape and atoms relaxed, at 0 K", "program": "dft", "known_error": "In our tests of r²SCAN on nine mostly stiff crystals without moments, the gap's dE/d ln V was on average 1.0 eV from the measured one and its dE/dP 7 meV per GPa, though a soft crystal's error per GPa can be many times that."}, "notes": ["The remaining notes are on the crystal's structure and ground state.", "The gap in r²SCAN is typically 20 to 30% too narrow, by our tests."], "values": {"gap_slope_with_pressure_meV_per_GPa": 61.6, "gap_slope_with_log_volume_eV": -4.25, "least_direct_gap_slope_with_log_volume_eV": -4.57, "hydrostatic_bulk_modulus_GPa": 69.0}, "structure": {"cell": {"a": 13.992}, "sites": [["Li", "24e", 0.1417, 0, 0], ["Li", "32f", 0.3666, 0.3666, 0.3666], ["Li", "48h", 0, 0.1821, 0.1821], ["P", "32f", 0.1779, 0.1779, 0.1779], ["N", "32f", 0.1131, 0.1131, 0.1131], ["N", "48g", 0.1144, 0.25, 0.25], ["Br", "24e", 0.3154, 0, 0]], "relaxed_in": "r²SCAN", "starting_structure": "a measured one from the Crystallography Open Database"}, "ground_state": {"method": "r²SCAN", "program": "dft", "energy_above_hull_meV_per_atom": 0, "band_gap_eV": 3.89, "magnetic_order": "none"}, "notes_on_the_results": {"notes": ["With 2% less and more volume (steps of 0.02 in ln V), and the shape and atoms relaxed, the pressure changes by +1.45 and −1.31 GPa, which is a bulk modulus of 69.0 GPa.", "The r²SCAN gap changes by +85 meV when squeezed and by −85 meV when stretched, so dE/d ln V is −4.25 eV and dE/dP is 61.6 meV per GPa.", "The least direct gap changes by +92 meV when squeezed and by −91 meV when stretched, so its dE/d ln V is −4.57 eV and its dE/dP is 66.2 meV per GPa."]}, "run_times": {"this_property": ["r²SCAN relaxation in a fixed cell, 3 runs (60 atoms, 4×4×4 k-mesh): from 25 s (1 step) to 39 s (5 steps) on 16 vCPUs, summing to 1.7 min.", "r²SCAN single point with band energies, 3 runs (60 atoms, 16 k-points, bands at 16 k-points): 15 to 27 s each on 16 vCPUs (AMD EPYC), summing to 58 s.", "Together these used 42 vCPU-minutes."]}}